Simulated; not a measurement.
{"formula": "AgAlP2Se6", "space_group": "C2", "property": "infrared spectrum", "method": {"name": "r²SCAN+rVV10, from the harmonic vibrations at Γ and the Born charges, with the response to a field in r²SCAN", "program": "dft", "known_error": "In our tests of r²SCAN on 200 measured infrared and Raman lines of 41 crystals, half of the frequencies were within 1.6% and nine in ten within 7%, soft ones worst, but no intensity was compared with a measurement."}, "notes": ["By symmetry, the optical modes are 13A + 14B, seen in both Raman and infrared spectra.", "Only a few kinds of bond are examined in naming a mode's motion, so it may also stretch others.", "The lines are at their harmonic, transverse frequencies. Stability away from Γ wasn't calculated. Intensities are areas, averaged over directions and for a mole of the formula as it's written. A relative one has the largest as 100. Brackets give the direction of the field that is absorbed. Only the main shares of the kinetic energy are given.", "The remaining notes are on the crystal's structure and ground state.", "r²SCAN+rVV10 puts Cu's and Ag's filled d levels too high, so such a compound's gap is typically 0.6 to 1.1 eV too narrow, and can close."], "caution": "Some of these results are doubtful; see the notes after them.", "values": {"infrared_active_lines": 27, "strongest_line_cm-1": 242, "its_intensity_km_per_mol": 628, "total_intensity_km_per_mol": 2310, "highest_polar_longitudinal_frequency_cm-1": 481, "lines": [{"frequency_cm-1": 41, "symmetry": "B (⊥ b)", "relative_intensity": 0, "raman_active": true, "kinetic_energy": "Ag 66%, Se 29%"}, {"frequency_cm-1": 54, "symmetry": "B (⊥ b)", "relative_intensity": 2, "raman_active": true, "kinetic_energy": "Ag 65%, Se 30%"}, {"frequency_cm-1": 57, "symmetry": "A (∥ b)", "relative_intensity": 1, "raman_active": true, "kinetic_energy": "Ag 65%, Se 31%"}, {"frequency_cm-1": 74, "symmetry": "B (⊥ b)", "relative_intensity": 2, "raman_active": true, "kinetic_energy": "Se 85%", "motion": "turns P₂Se₆ groups"}, {"frequency_cm-1": 74, "symmetry": "A (∥ b)", "relative_intensity": 2, "raman_active": true, "kinetic_energy": "Se 85%", "motion": "turns P₂Se₆ groups"}, {"frequency_cm-1": 101, "symmetry": "B (⊥ b)", "relative_intensity": 0, "raman_active": true, "kinetic_energy": "Se 75%, Ag 17%", "motion": "turns P₂Se₆ groups"}, {"frequency_cm-1": 112, "symmetry": "B (⊥ b)", "relative_intensity": 10, "raman_active": true, "kinetic_energy": "Se 92%", "motion": "bends P₂Se₆ groups"}, {"frequency_cm-1": 115, "symmetry": "A (∥ b)", "relative_intensity": 8, "raman_active": true, "kinetic_energy": "Se 93%", "motion": "bends P₂Se₆ groups"}, {"frequency_cm-1": 121, "symmetry": "A (∥ b)", "relative_intensity": 2, "raman_active": true, "kinetic_energy": "Se 98%", "motion": "bends P₂Se₆ groups"}, {"frequency_cm-1": 133, "symmetry": "B (⊥ b)", "relative_intensity": 2, "raman_active": true, "kinetic_energy": "Se 95%", "motion": "bends P₂Se₆ groups"}, {"frequency_cm-1": 134, "symmetry": "A (∥ b)", "relative_intensity": 2, "raman_active": true, "kinetic_energy": "Se 94%", "motion": "bends P₂Se₆ groups"}, {"frequency_cm-1": 142, "symmetry": "B (⊥ b)", "relative_intensity": 0, "raman_active": true, "kinetic_energy": "Se 64%, P 27%", "motion": "bends P₂Se₆ groups"}, {"frequency_cm-1": 152, "symmetry": "A (∥ b)", "relative_intensity": 0, "raman_active": true, "kinetic_energy": "Se 88%", "motion": "bends P₂Se₆ groups"}, {"frequency_cm-1": 152, "symmetry": "B (⊥ b)", "relative_intensity": 0, "raman_active": true, "kinetic_energy": "Se 87%", "motion": "bends P₂Se₆ groups"}, {"frequency_cm-1": 163, "symmetry": "A (∥ b)", "relative_intensity": 0, "raman_active": true, "kinetic_energy": "Se 99%", "motion": "bends P₂Se₆ groups"}, {"frequency_cm-1": 165, "symmetry": "B (⊥ b)", "relative_intensity": 2, "raman_active": true, "kinetic_energy": "Se 92%", "motion": "bends P₂Se₆ groups"}, {"frequency_cm-1": 167, "symmetry": "A (∥ b)", "relative_intensity": 1, "raman_active": true, "kinetic_energy": "Se 92%", "motion": "bends P₂Se₆ groups"}, {"frequency_cm-1": 210, "symmetry": "A (∥ b)", "relative_intensity": 0, "raman_active": true, "kinetic_energy": "Se 98%"}, {"frequency_cm-1": 239, "symmetry": "A (∥ b)", "relative_intensity": 100, "raman_active": true, "kinetic_energy": "Al 82%, Se 16%", "motion": "stretches Al–Se"}, {"frequency_cm-1": 242, "symmetry": "B (⊥ b)", "relative_intensity": 100, "raman_active": true, "kinetic_energy": "Al 82%, Se 16%", "motion": "stretches Al–Se"}, {"frequency_cm-1": 269, "symmetry": "B (⊥ b)", "relative_intensity": 2, "raman_active": true, "kinetic_energy": "Se 43%, P 29%, Al 28%", "motion": "stretches P–Se symmetrically"}, {"frequency_cm-1": 356, "symmetry": "B (⊥ b)", "relative_intensity": 26, "raman_active": true, "kinetic_energy": "Al 54%, P 27%, Se 19%", "motion": "stretches Al–Se"}, {"frequency_cm-1": 424, "symmetry": "B (⊥ b)", "relative_intensity": 47, "raman_active": true, "kinetic_energy": "P 81%, Se 18%", "motion": "stretches P–Se antisymmetrically"}, {"frequency_cm-1": 425, "symmetry": "A (∥ b)", "relative_intensity": 46, "raman_active": true, "kinetic_energy": "P 81%, Se 18%", "motion": "stretches P–Se antisymmetrically"}, {"frequency_cm-1": 439, "symmetry": "B (⊥ b)", "relative_intensity": 5, "raman_active": true, "kinetic_energy": "P 84%", "motion": "stretches P–Se antisymmetrically"}, {"frequency_cm-1": 440, "symmetry": "A (∥ b)", "relative_intensity": 7, "raman_active": true, "kinetic_energy": "P 84%", "motion": "stretches P–Se antisymmetrically"}, {"frequency_cm-1": 481, "symmetry": "A (∥ b)", "relative_intensity": 0, "raman_active": true, "kinetic_energy": "P 97%"}]}, "structure": {"cell": {"a": 6.341, "b": 10.994, "c": 7.059, "beta": 106.72}, "sites": [["Ag", "2a", 0, 0, 0], ["Al", "2a", 0, 0.6662, 0], ["P", "4c", 0.0528, 0.3334, 0.1644], ["Se", "4c", 0.2189, 0.5093, 0.2535], ["Se", "4c", 0.225, 0.6756, 0.7502], ["Se", "4c", 0.2465, 0.8146, 0.2508]], "relaxed_in": "r²SCAN+rVV10", "starting_structure": "a calculated one from the Materials Project"}, "ground_state": {"method": "r²SCAN+rVV10", "program": "dft", "energy_above_hull_meV_per_atom": 0, "magnetic_order": "none"}, "notes_on_the_results": {"notes": ["The second strongest line, at 239 cm⁻¹, is 100% as strong as the strongest, so a small error could make them change places.", "The Born charges, as means over directions and each element's atoms, are 1.37 for Ag, 2.98 for Al, 1.77 for P and −1.32 for Se. A line's dipole needn't follow from the mean Born charges, since their principal values run from 0.77 to 1.68 for Ag, from 1.81 to 3.56 for Al, from 0.57 to 2.39 for P and from −1.77 to −0.55 for Se."]}, "run_times": {"this_property": ["r²SCAN+rVV10 finite-difference Γ-point phonons with their ground state (10 atoms, 80 k-points): 2.0 min on 16 vCPUs (AMD EPYC).", "r²SCAN DFPT permittivity and Born charges with their ground state (10 atoms, 80 k-points, further k-points of its own for the field's response): 43 s on 16 vCPUs (AMD EPYC).", "Together these used 44 vCPU-minutes."]}}